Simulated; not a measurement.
{"formula": "Ta2NiRuSn2", "space_group": "I-42d", "property": "relaxed structure and formation energy", "method": {"name": "r²SCAN", "program": "dft", "known_error": "On alloys and other crystals with few anions or none in our tests, it missed measured formation enthalpies by 0.05 eV per atom and volumes by 1.5% on average. Its competing phases and elements may have used one too. Put on one zero, their energies agreed within 0.13 meV per atom in nine of ten, but about one magnetic run in fifty ended in another state."}, "notes": ["A learned potential took the relaxation's first steps, and DFT finished it. No distortion of lower symmetry was looked for, except any that an order of spins or orbitals brings, so the crystal may be unstable against one.", "The values with spin–orbit coupling rest on a further run, with no atom moved. All the others leave it out.", "The hull is built from a list of measured and predicted phases of these elements, in the same method. Most of those were relaxed by a learned potential and then loosely by DFT, which in a few left the potential's cell as it was.", "In our tests the cohesive energies of 22 transition metals missed by 0.4 eV per atom on average, and a compound carries its elements' errors in proportion.", "Our list of phases has no other structure of this formula, so none was compared.", "In an intermetallic compound, boride, carbide or silicide of a transition metal, the gap in r²SCAN can be too wide as well as too narrow."], "caution": "Some of these results are doubtful; see the notes after them.", "structure": {"cell": {"a": 6.077, "c": 12.111}, "sites": [["Ta", "8d", 0.2524, 0.25, 0.125], ["Ni", "4a", 0, 0, 0], ["Ru", "4b", 0, 0, 0.5], ["Sn", "8d", 0.7621, 0.25, 0.125]], "relaxed_in": "r²SCAN", "before_relaxation": {"source": "a calculated one from the Open Quantum Materials Database", "space_group": "I-42d", "cell": {"a": 6.115, "c": 12.175}, "sites": [["Ta", "8d", 0.2524, 0.25, 0.125], ["Ni", "4a", 0, 0, 0], ["Ru", "4b", 0, 0, 0.5], ["Sn", "8d", 0.762, 0.25, 0.125]]}}, "values": {"formation_energy_eV_per_atom": -0.285, "energy_above_hull_meV_per_atom": 0, "cohesive_energy_eV_per_atom": 5.85, "band_gap_eV": 0.43, "gap_is_direct": false, "least_direct_gap_eV": 0.74, "density_g_per_cm3": 11.27, "volume_Å3_per_atom": 18.64, "magnetic_order": "none", "formation_energy_with_spin_orbit_eV_per_atom": -0.283, "band_gap_with_spin_orbit_eV": 0.42, "least_direct_gap_with_spin_orbit_eV": 0.7, "dimensions_of_bonding": 3, "is_polar": false, "nearest_neighbours_Å": {"Ni–Sn": 2.59, "Ta–Ru": 2.62}, "neighbours": {"Ta": "2 Ru at 2.62 Å, 2 Ni at 2.64 Å and 6 Sn at 2.98 to 3.10 Å", "Ni": "4 Sn at 2.59 Å and 4 Ta at 2.64 Å", "Ru": "4 Ta at 2.62 Å and 4 Sn at 2.67 Å", "Sn": "2 Ni at 2.59 Å, 2 Ru at 2.67 Å and 6 Ta at 2.98 to 3.10 Å"}, "lowest_mixture_of_other_formulas": [{"formula": "Ta4Ni5Sn5", "space_group": "I-4", "share_of_atoms": 0.467, "formation_energy_eV_per_atom": -0.241, "structure_is_from": "OQMD"}, {"formula": "Ta2Ru3Sn2", "space_group": "R3m", "share_of_atoms": 0.3, "formation_energy_eV_per_atom": -0.39, "structure_is_from": "OQMD"}, {"formula": "Ta3Ru", "space_group": "P4/mmm", "share_of_atoms": 0.152, "formation_energy_eV_per_atom": -0.313, "structure_is_from": "Alexandria"}, {"formula": "Sn", "share_of_atoms": 0.081}], "energy_above_that_mixture_meV_per_atom": -8}, "notes_on_the_results": {"notes": ["With a gap as narrow as this crystal's, r²SCAN can put the wrong valley lowest, as it does in Ge.", "The formation energy is relative to bcc Ta, ferromagnetic fcc Ni, hcp Ru and grey Sn.", "No moments survive from a start with parallel spins.", "The band gap is indirect, from Γ to a point near k = (0, 0, 0.8). The least direct gap lies at Γ. Here k is in the reciprocal axes of the conventional cell."]}, "run_times": {"relaxation_and_ground_state": ["The learned potential PET-OMat, first guess at the structure, which DFT may not use (12 atoms): 6 s on 4 vCPUs (AMD EPYC).", "r²SCAN single point, 4 runs (12 atoms): from 12 s (75 k-points) to 30 s (6×6×6 k-mesh) on 4 vCPUs (AMD EPYC), summing to 87 s.", "r²SCAN relaxation (12 atoms, 75 k-points, 5 steps): 19 s on 4 vCPUs (AMD EPYC).", "r²SCAN single point with band energies, 3 runs (12 atoms, 5×5×5 k-mesh): from 15 s (bands at 9 k-points) to 33 s (bands at 70 k-points) on 4 vCPUs (AMD EPYC), summing to 64 s.", "r²SCAN+SOC single point with band energies (12 atoms, 75 k-points, bands at 11 k-points): 22 s on 16 vCPUs (AMD EPYC).", "Together these used 18 vCPU-minutes."]}}